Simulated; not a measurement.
{"formula": "C8H7N9O8", "space_group": "P-1", "property": "band gap", "method": {"name": "HSE06, without phonons or spin–orbit coupling, but for the values that name the coupling", "program": "dft", "known_error": ""}, "notes": ["HSE06's band edges were sought on its k-mesh, at points where the ground state's bands lie at or near their edges, and where its own levels pointed to a narrower gap. So a place that symmetry doesn't fix is usually taken from those bands, and is only rough.", "Coordinates of k are in the reciprocal axes of the conventional cell."], "structure": {"cell": {"a": 8.448, "b": 9.248, "c": 9.543, "alpha": 113.62, "beta": 105.79, "gamma": 92.59}, "sites": [["C", "2i", 0.117, 0.2136, 0.4853], ["C", "2i", 0.2265, 0.8551, 0.1058], ["C", "2i", 0.2378, 0.8987, 0.9863], ["C", "2i", 0.238, 0.5743, 0.2382], ["C", "2i", 0.3269, 0.7903, 0.9015], ["C", "2i", 0.3449, 0.3101, 0.7578], ["C", "2i", 0.3401, 0.649, 0.1852], ["C", "2i", 0.345, 0.5123, 0.3323], ["H", "2i", -0.0005, 0.1357, 0.451], ["H", "2i", 0.102, 0.338, 0.5411], ["H", "2i", 0.1537, 0.192, 0.3782], ["H", "2i", 0.173, 0.9053, 0.2016], ["H", "2i", 0.2753, 0.408, 0.7879], ["H", "2i", 0.3142, 0.4475, 0.396], ["H", "2i", 0.3681, 0.2655, 0.8494], ["O", "2i", 0.0119, 0.3625, 0.8624], ["O", "2i", -0.0038, 0.4749, 0.2517], ["O", "2i", 0.133, 0.1295, 0.0688], ["O", "2i", 0.205, 0.9334, 0.4308], ["O", "2i", 0.2067, 0.0541, 0.8522], ["O", "2i", 0.2493, 0.7242, 0.6327], ["O", "2i", 0.4232, 0.0285, 0.6477], ["O", "2i", 0.4864, 0.1975, 0.2285], ["N", "2i", 0.0637, 0.5617, 0.2069], ["N", "2i", 0.1878, 0.0363, 0.968], ["N", "2i", 0.2465, 0.1868, 0.6041], ["N", "2i", 0.2948, 0.0419, 0.5587], ["N", "2i", 0.306, 0.729, 0.0869], ["N", "2i", 0.3667, 0.7723, 0.7565], ["N", "2i", 0.3711, 0.6883, 0.9622], ["N", "2i", 0.4996, 0.4547, 0.6627], ["N", "2i", 0.5042, 0.3724, 0.7531]], "relaxed_in": "r²SCAN+rVV10", "starting_structure": "a measured one from the Crystallography Open Database"}, "values": {"band_gap_eV": 3.96, "gap_type": "indirect", "valence_top_at": "zone-boundary point k = (0.5, −0.5, 0)", "conduction_bottom_at": "zone-boundary point k = (0.5, 0, −0.5)", "least_direct_gap_eV": 4.0, "least_direct_gap_at": "near k = (−0.49, 0.36, 0.14)", "band_gap_with_spin_orbit_eV": 3.96}, "ground_state": {"method": "r²SCAN+rVV10", "program": "dft", "energy_above_hull_meV_per_atom": 663, "band_gap_eV": 2.96, "magnetic_order": "none"}, "notes_on_the_results": {"notes": ["Spin–orbit coupling doesn't change the gap in r²SCAN on this structure, and so is taken not to change HSE06's.", "The remaining notes are on the crystal's structure and ground state.", "Its volume ends 6% smaller than in the measured structure from which it began. The calculation leaves out thermal and zero-point expansion."]}, "run_times": {"this_property": ["HSE06 single point with band energies (64 atoms, 18 k-points, bands at 7 k-points): 65 s on 32 vCPUs (Intel Xeon).", "r²SCAN single point, 2 runs (64 atoms): 14 s (18 k-points) and 17 s (64 k-points) on 16 vCPUs.", "r²SCAN single point with band energies, 2 runs (64 atoms, 18 k-points): 36 s (bands at 45 k-points) and 70 s (bands at 76 k-points) on 16 vCPUs (Intel Xeon).", "r²SCAN+SOC single point with band energies (64 atoms, 18 k-points, with a search for the band edges over many further k-points): 26 s on 16 vCPUs (Intel Xeon).", "Together these used 78 vCPU-minutes.", "Of these, the runs added for a study of the band edges with spin–orbit coupling (methods run: r²SCAN, r²SCAN+SOC) used 43 vCPU-minutes.", "A calculation may also rest on runs that weren't added for it."]}}